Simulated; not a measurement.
{"formula": "Zr4Ru5Sn", "space_group": "P4/mmm", "property": "Bader charges", "method": {"name": "r²SCAN, with Bader's analysis of the density", "program": "our DFT code", "known_error": "In our tests on over 100 crystals, our DFT code's and VASP's mean charges of an element differed by 0.01 e in the median, and by about 0.3 e at most, in perchlorates, where our DFT code's match a calculation with all the electrons."}, "notes": ["Sites are numbered by element in the order of the structure's list, and are given only where an element's atoms differ by 0.05 e or more.", "A Bader charge is not an oxidation state: in a salt it's usually smaller, and in an alloy it also counts how the atoms share the space.", "Our own script averages the atoms' charges, and gives any maximum of the density on a bond between two like atoms of a non-metal or metalloid to those atoms.", "Electrons between the atoms, as in an electride, count as an atom's unless the density has a maximum there.", "The values leave out spin–orbit coupling."], "structure": {"cell": {"a": 3.26, "c": 16.122}, "sites": [["Zr", "2g", 0, 0, 0.1007], ["Zr", "2g", 0, 0, 0.3034], ["Ru", "1c", 0.5, 0.5, 0], ["Ru", "2h", 0.5, 0.5, 0.2019], ["Ru", "2h", 0.5, 0.5, 0.4022], ["Sn", "1b", 0, 0, 0.5]], "relaxed_in": "r²SCAN", "starting_structure": "a calculated one from the Alexandria database"}, "values": {"mean_charges_e": {"Zr": 1.58, "Ru": -1.36, "Sn": 0.48}, "charges_of_unlike_sites_e": {"Ru1": -1.56, "Ru2": -1.53, "Ru3": -1.08}, "mean_basin_volumes_Å3": {"Zr": 12.9, "Ru": 20.7, "Sn": 16.3}}, "ground_state": {"method": "r²SCAN", "program": "our DFT code", "energy_above_hull_meV_per_atom": 71, "magnetic_order": "none"}, "run_times": {"this_property": ["Our DFT code, r²SCAN single point with Bader charges (10 atoms, 484 k-points): 19 s on 4 vCPUs (AMD EPYC)."]}}